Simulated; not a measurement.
{"material": "amorphous SiO₂/largely crystalline HfO₂ with an oxide layer of 75% Nb and 25% Zr", "family": "dipole layers between amorphous silica and largely crystalline hafnia", "design": {"dopant": "Nb", "codopant": "Zr", "share": 25}, "added_cations_1e14_per_cm2": {"Nb": 5.44, "Zr": 1.81}, "method": "Learned potentials made this structure. NEP89 quenched the two films, and PET-MAD relaxed them, and then, with every mass set to 25 u, melted the middle of the stack at 5000 K, held it at 3200 K for 4.5 ps, cooled it to 1400 K in 9 ps and then to 100 K, and relaxed it. r²SCAN at 500 eV (PAW, Γ point, dipole correction) then relaxed it for up to 12 steps, towards 0.12 eV/Å. Atoms tagged 0 stayed where the potentials put them, and those tagged 2 moved as one body. The undoped stacks' and crystalline oxides' values were calculated beforehand in the DFT code, with the same PAW files. A threshold shift is the vacuum step of a blank, which is the same stack with a layer of HfO₂, less this stack's.", "check_against_measurements": "This method missed its check: for six elements, differences between mean shifts were 0.32 V off, where 0.25 was allowed and predicting no change gives 0.44. That supports a large change's direction, and not its size. The other quantities are unchecked. No measured shift was compared for Nb. No measured shift was compared for Zr.", "limits": "There is no silicon channel, gate metal or fixed charge, and the layer was put at the interface by hand. The potentials have no explicit long-range electrostatics. PET-MAD's energies favour large dipoles more than r²SCAN's do, so it probably exaggerates differences between layers. The slab's free faces can set its gap. The melt's height is fixed by an assumed volume for each oxide, which the added thickness mostly repeats.", "note": "This is one small glass. Its step scatters from glass to glass by 0.6 to 1.2 V, depending on the layer, so only the mean of many is a prediction. A state's shares are as the DFT code divides it among the atoms, and another division would give other shares.", "zero_of_the_shifts": "The blank only adds HfO₂ to HfO₂, which should shift nothing, yet its vacuum step lies 0.26 ± 0.05 V from that of the stack with no layer, for an unknown cause. So the zero of these shifts is unsure by about that much, and those from the blank were mostly more negative than the measured ones. This layer's mean shift is negative from the blank and positive from the stack with no layer, so the calculation doesn't show which way it moves a threshold.", "threshold_shift_of_all_cells_V": {"mean": -0.156, "standard_error": 0.06, "cells": 126, "mean_from_the_stack_with_no_layer": 0.112}, "r2SCAN": {"vacuum_step_hafnia_less_silica_eV": -1.555, "slab_gap_eV": 3.079, "highest_filled_state_shares": {"O": 0.95, "Si": 0.0, "Hf": 0.03, "Nb": 0.01, "Zr": 0.01}, "lowest_empty_state_shares": {"O": 0.31, "Si": 0.0, "Hf": 0.04, "Nb": 0.64, "Zr": 0.01}, "threshold_shift_V": 0.539, "largest_force_left_eV_per_angstrom": 0.105, "dopants": {"Nb": {"effective_coordination_number": 4.98, "oxygen_bond_angstrom": 1.95, "share_of_its_oxygens_on_Si": 0.19, "share_of_its_oxygens_on_Hf": 0.63}, "Zr": {"effective_coordination_number": 5.63, "oxygen_bond_angstrom": 2.105, "share_of_its_oxygens_on_Si": 0.0, "share_of_its_oxygens_on_Hf": 0.75}}, "Si_O_Si_bridges": 45, "oxygens_on_one_Si": 6, "O_O_bonds": 0}, "structure_from_the_learned_potentials": {"cell_angstrom": [10.5, 10.5, 30.0], "elements": "O Si O O O Si Si Si Si O O Si O O O O Si O O O O O O Si O Si O O O O O Si O O O O Si O O Si O O Si O Si Si O O O Si Si Si Si O Si Si O Si O O O Si Si O O O O O O O O O O Hf O O O Hf Hf Hf O O O Hf O O O O Hf Hf Hf Hf O Hf Hf O O O O O Hf Hf O O O Hf Hf Hf O O O O O O O Hf O O O O O O O Hf O O Hf Hf Hf O O Hf O O O O Hf O O O O O O Hf O O Nb O Nb Nb O O O Zr O O O O Zr O O O Nb Nb Nb O O O O O O", "tags": "100111011111110000011000110101110111101010111000010100011101000001110001222211122121211111112122112221212221222211121112211212122111221122112212111111111111111111111111111", "positions_angstrom": [[4.493, 0.367, 12.524], [4.524, 10.298, 5.988], [1.972, 4.996, 6.534], [3.567, 0.192, 10.006], [3.222, 5.216, 12.234], [3.845, 3.697, 12.051], [3.104, 3.962, 7.104], [9.729, 8.63, 13.556], [5.93, 0.305, 13.249], [0.813, 8.518, 10.469], [7.134, 6.532, 9.979], [1.606, 8.736, 11.858], [2.969, 2.333, 11.697], [8.471, 4.362, 11.1], [4.598, 0.019, 7.626], [3.506, 0.895, 5.325], [0.924, 6.164, 6.999], [7.426, 4.479, 6.381], [9.435, 8.549, 8.698], [8.877, 7.248, 13.739], [7.028, 0.271, 12.073], [1.912, 10.171, 6.93], [0.801, 6.593, 8.568], [9.848, 1.529, 6.332], [0.777, 8.214, 13.158], [8.577, 0.399, 11.595], [3.828, 8.836, 5.764], [6.906, 3.103, 12.54], [4.62, 3.964, 6.437], [3.82, 7.077, 14.105], [4.652, 6.294, 9.531], [10.434, 7.566, 9.522], [3.237, 8.404, 8.282], [4.581, 3.454, 13.467], [8.709, 0.219, 9.975], [5.334, 7.04, 11.876], [3.258, 0.715, 11.539], [7.57, 10.186, 7.581], [3.578, 2.041, 15.873], [2.565, 8.672, 6.808], [6.774, 4.15, 14.929], [9.697, 3.078, 6.739], [6.096, 3.094, 13.931], [5.906, 8.232, 17.062], [5.692, 7.256, 10.276], [2.15, 1.126, 6.208], [9.974, 0.565, 7.645], [9.91, 5.659, 6.615], [6.497, 2.114, 6.968], [4.722, 4.706, 9.37], [7.138, 0.727, 6.398], [8.477, 3.372, 12.34], [8.919, 4.444, 7.087], [8.658, 4.427, 8.706], [4.135, 9.626, 8.911], [8.4, 5.469, 9.975], [5.369, 8.763, 9.691], [3.841, 6.723, 12.506], [6.092, 4.233, 8.583], [2.916, 7.813, 11.752], [2.488, 2.455, 7.104], [8.942, 10.105, 8.464], [6.124, 3.7, 7.04], [1.508, 7.546, 6.325], [8.492, 1.073, 5.553], [9.02, 4.289, 13.586], [1.984, 10.316, 12.006], [9.587, 6.499, 10.36], [3.309, 4.565, 8.569], [6.03, 0.002, 5.452], [0.724, 1.404, 5.475], [4.786, 3.867, 10.741], [3.577, 2.717, 22.857], [5.327, 3.834, 23.138], [0.08, 5.244, 22.657], [5.32, 5.205, 24.607], [1.851, 4.098, 20.988], [7.139, 0.352, 20.638], [7.177, 5.405, 20.578], [7.08, 1.251, 24.248], [7.078, 10.494, 22.666], [8.538, 8.856, 17.296], [1.826, 10.454, 24.62], [8.947, 2.49, 18.572], [7.075, 7.968, 22.849], [5.202, 9.314, 20.942], [6.99, 1.416, 18.713], [5.338, 4.061, 20.937], [1.772, 7.823, 18.853], [3.497, 0.128, 20.46], [10.452, 5.434, 20.594], [2.328, 6.827, 15.801], [3.566, 5.245, 22.657], [0.139, 0.175, 20.513], [8.831, 3.832, 23.141], [8.824, 5.207, 24.608], [10.159, 6.579, 18.671], [1.726, 3.518, 17.335], [8.833, 10.455, 24.618], [5.328, 10.455, 24.621], [5.325, 9.085, 23.148], [1.779, 2.833, 19.339], [3.574, 10.493, 22.664], [7.102, 6.84, 19.058], [0.08, 2.718, 22.859], [3.571, 6.496, 24.242], [1.828, 3.835, 23.145], [8.776, 8.024, 19.275], [0.079, 10.495, 22.66], [0.074, 7.969, 22.852], [5.331, 2.398, 24.668], [1.82, 7.648, 24.672], [8.833, 4.179, 21.107], [1.148, 8.23, 16.828], [3.658, 4.04, 19.073], [3.579, 1.248, 24.248], [8.849, 6.682, 20.854], [7.204, 3.825, 19.208], [3.413, 9.432, 18.745], [1.83, 2.397, 24.675], [5.325, 7.645, 24.67], [8.864, 5.916, 16.28], [9.808, 9.503, 14.904], [7.072, 6.498, 24.237], [0.084, 9.263, 18.974], [7.07, 5.244, 22.653], [3.534, 5.523, 20.53], [8.826, 9.086, 23.144], [0.08, 1.246, 24.248], [9.304, 9.646, 12.337], [1.694, 6.59, 20.509], [10.389, 9.828, 16.739], [7.082, 2.719, 22.854], [8.821, 7.648, 24.669], [7.006, 9.458, 19.158], [1.876, 1.359, 20.782], [1.823, 9.086, 23.145], [3.573, 7.968, 22.858], [5.315, 1.393, 20.6], [0.23, 1.511, 18.905], [1.824, 5.206, 24.619], [8.829, 2.398, 24.675], [8.822, 9.358, 20.954], [0.073, 6.5, 24.242], [8.81, 0.889, 17.118], [3.692, 6.949, 19.019], [5.337, 8.104, 15.3], [0.026, 4.056, 19.125], [8.107, 5.664, 14.658], [5.476, 2.908, 19.296], [5.355, 3.235, 17.464], [3.656, 5.228, 15.932], [1.855, 9.334, 20.93], [5.368, 7.954, 19.329], [5.997, 9.443, 14.164], [9.501, 3.58, 16.979], [5.346, 6.538, 20.823], [6.136, 1.505, 14.324], [3.431, 0.23, 16.943], [3.559, 8.69, 15.962], [3.491, 1.527, 18.7], [0.787, 5.612, 15.457], [0.063, 5.124, 17.144], [7.213, 10.324, 17.407], [3.564, 3.616, 16.811], [9.137, 1.893, 12.035], [5.603, 0.237, 16.668], [6.469, 6.707, 14.789], [1.537, 0.407, 16.654], [8.836, 1.378, 20.511], [1.87, 6.08, 17.682]]}, "structure_after_r2SCAN": {"cell_angstrom": [10.5, 10.5, 30.0], "elements": "O Si O O O Si Si Si Si O O Si O O O O Si O O O O O O Si O Si O O O O O Si O O O O Si O O Si O O Si O Si Si O O O Si Si Si Si O Si Si O Si O O O Si Si O O O O O O O O O O Hf O O O Hf Hf Hf O O O Hf O O O O Hf Hf Hf Hf O Hf Hf O O O O O Hf Hf O O O Hf Hf Hf O O O O O O O Hf O O O O O O O Hf O O Hf Hf Hf O O Hf O O O O Hf O O O O O O Hf O O Nb O Nb Nb O O O Zr O O O O Zr O O O Nb Nb Nb O O O O O O", "tags": "100111011111110000011000110101110111101010111000010100011101000001110001222211122121211111112122112221212221222211121112211212122111221122112212111111111111111111111111111", "positions_angstrom": [[4.386, 0.358, 12.461], [4.524, 10.298, 5.988], [1.972, 4.996, 6.534], [3.481, 0.166, 9.971], [3.127, 5.164, 12.136], [3.741, 3.641, 11.965], [3.104, 3.962, 7.104], [9.592, 8.469, 13.432], [5.818, 0.211, 13.17], [0.802, 8.505, 10.435], [7.127, 6.52, 9.997], [1.548, 8.699, 11.842], [2.845, 2.304, 11.588], [8.437, 4.323, 11.1], [4.598, 0.019, 7.626], [3.506, 0.895, 5.325], [0.924, 6.164, 6.999], [7.426, 4.479, 6.381], [9.435, 8.549, 8.698], [8.76, 7.077, 13.581], [6.926, 0.18, 12.001], [1.912, 10.171, 6.93], [0.801, 6.593, 8.568], [9.848, 1.529, 6.332], [0.671, 8.117, 13.085], [8.482, 0.314, 11.561], [3.828, 8.836, 5.764], [6.802, 3.036, 12.446], [4.62, 3.964, 6.437], [3.736, 6.906, 14.05], [4.656, 6.287, 9.497], [10.413, 7.548, 9.512], [3.237, 8.404, 8.282], [4.46, 3.339, 13.376], [8.665, 0.212, 9.952], [5.279, 6.967, 11.854], [3.145, 0.689, 11.49], [7.57, 10.186, 7.581], [3.343, 1.749, 15.717], [2.565, 8.672, 6.808], [6.612, 4.061, 14.84], [9.697, 3.078, 6.739], [5.979, 2.993, 13.83], [5.699, 8.012, 16.996], [5.678, 7.242, 10.27], [2.15, 1.126, 6.208], [9.974, 0.565, 7.645], [9.91, 5.659, 6.615], [6.497, 2.114, 6.968], [4.719, 4.696, 9.357], [7.138, 0.727, 6.398], [8.384, 3.277, 12.295], [8.919, 4.444, 7.087], [8.658, 4.427, 8.706], [4.135, 9.626, 8.911], [8.39, 5.447, 9.984], [5.355, 8.762, 9.715], [3.776, 6.649, 12.436], [6.092, 4.233, 8.583], [2.882, 7.806, 11.756], [2.488, 2.455, 7.104], [8.942, 10.105, 8.464], [6.124, 3.7, 7.04], [1.508, 7.546, 6.325], [8.492, 1.073, 5.553], [8.901, 4.15, 13.577], [1.893, 10.284, 12.006], [9.582, 6.476, 10.362], [3.309, 4.565, 8.569], [6.03, 0.002, 5.452], [0.724, 1.404, 5.475], [4.747, 3.827, 10.709], [3.344, 2.405, 22.695], [5.094, 3.522, 22.976], [-0.153, 4.932, 22.494], [5.088, 4.893, 24.445], [1.626, 3.781, 20.822], [6.907, 0.05, 20.486], [6.953, 5.095, 20.416], [6.847, 0.939, 24.086], [6.845, 10.182, 22.504], [8.32, 8.551, 17.165], [1.593, 10.142, 24.458], [8.705, 2.174, 18.398], [6.842, 7.656, 22.687], [4.973, 9.008, 20.787], [6.727, 1.095, 18.556], [5.101, 3.747, 20.772], [1.567, 7.524, 18.718], [3.265, -0.178, 20.311], [10.233, 5.116, 20.432], [2.14, 6.537, 15.674], [3.332, 4.933, 22.495], [-0.097, -0.138, 20.359], [8.598, 3.52, 22.979], [8.591, 4.895, 24.446], [9.956, 6.251, 18.526], [1.493, 3.214, 17.177], [8.6, 10.143, 24.456], [5.095, 10.143, 24.459], [5.092, 8.773, 22.986], [1.537, 2.508, 19.178], [3.341, 10.181, 22.502], [6.884, 6.522, 18.905], [-0.153, 2.406, 22.697], [3.338, 6.184, 24.08], [1.595, 3.523, 22.983], [8.555, 7.703, 19.122], [-0.154, 10.183, 22.498], [-0.16, 7.657, 22.69], [5.098, 2.086, 24.506], [1.587, 7.336, 24.51], [8.603, 3.86, 20.937], [0.924, 7.922, 16.691], [3.434, 3.722, 18.903], [3.346, 0.936, 24.086], [8.629, 6.369, 20.699], [6.959, 3.511, 19.043], [3.178, 9.13, 18.609], [1.597, 2.085, 24.513], [5.092, 7.333, 24.508], [8.723, 5.722, 16.191], [9.588, 9.294, 14.807], [6.839, 6.186, 24.075], [-0.138, 8.938, 18.84], [6.837, 4.932, 22.49], [3.313, 5.212, 20.366], [8.592, 8.774, 22.982], [-0.154, 0.934, 24.086], [9.182, 9.516, 12.242], [1.472, 6.273, 20.349], [10.178, 9.539, 16.64], [6.848, 2.407, 22.692], [8.588, 7.336, 24.507], [6.799, 9.149, 19.03], [1.638, 1.044, 20.625], [1.59, 8.774, 22.983], [3.34, 7.656, 22.696], [5.071, 1.088, 20.436], [-0.01, 1.183, 18.735], [1.591, 4.894, 24.457], [8.596, 2.086, 24.513], [8.598, 9.054, 20.803], [-0.16, 6.188, 24.08], [8.564, 0.576, 16.975], [3.478, 6.636, 18.874], [5.161, 7.988, 15.197], [-0.198, 3.723, 18.974], [7.957, 5.542, 14.57], [5.236, 2.601, 19.132], [5.126, 2.929, 17.29], [3.428, 4.912, 15.735], [1.624, 9.017, 20.778], [5.152, 7.648, 19.178], [5.83, 9.309, 14.02], [9.264, 3.298, 16.824], [5.126, 6.225, 20.672], [6.059, 1.411, 14.239], [3.199, -0.062, 16.801], [3.356, 8.442, 15.886], [3.264, 1.221, 18.557], [0.613, 5.314, 15.316], [-0.125, 4.812, 16.993], [6.97, 10.003, 17.263], [3.336, 3.324, 16.647], [9.04, 1.794, 12.036], [5.383, -0.084, 16.452], [6.341, 6.632, 14.731], [1.317, 0.113, 16.518], [8.6, 1.07, 20.334], [1.689, 5.774, 17.536]]}, "run_times": ["melt and quench of 2 cells with the learned potential PET-MAD, 64 runs (171 atoms): 4,089 to 6,558 s each on 4 vCPUs (AMD EPYC).", "r²SCAN relaxation, 128 runs (171 atoms): 105 to 1,025 s each on 16 vCPUs (AMD EPYC, Intel Xeon).", "HSE06 single point, 4 runs (171 atoms): 503 to 756 s each on 16 vCPUs (AMD EPYC)."]}